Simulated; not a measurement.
{"title": "an adsorbed RuOCl₂ taking Cl from the terrace, and leaving as RuOCl₃, on Ru(10-10) with 6 Cl on the cell's terrace", "sort": "a metal adatom's uptake of a ligand, and its desorption", "process": "chemical etching, by neutral molecules or atoms in a vacuum, with no ions, light or solvent", "equation": "*RuOCl₂ + *Cl → RuOCl₃(g)", "notation": "A star marks an atom or group that is bound to the metal, and (g) one molecule in the gas. The adatom is written with every ligand that touches it, whether or not that also touches the terrace.", "surface": "Ru(10-10), with one Ru adatom as *RuOCl₂, and 6 further Cl on the terrace in each cell (6.5 per nm²). A learned potential relaxed 240 arrangements, and DFT 3 of the lowest that have just those ligands on the adatom, a further Cl near it and a whole terrace. The lowest that kept those ligands and the terrace in DFT is used, and another form may be lower.", "series": [{"series": "A metal's adatom takes a ligand from the terrace and desorbs (the element that it takes: Cl; the atoms of that element that it already has: 2; its other ligands, which are O atoms: 1; the atoms of that element on the cell's terrace: 6)", "what_changes": "the metal and its face", "here": "Ru on Ru(10-10)"}, {"series": "A metal's adatom takes a ligand from the terrace and desorbs (the metal and its face: Ru on Ru(10-10); the element that it takes: Cl; its other ligands, which are O atoms: 1; the atoms of that element on the cell's terrace: 6)", "what_changes": "the atoms of that element that it already has", "here": 2}, {"series": "A metal's adatom takes a ligand from the terrace and desorbs (the metal and its face: Ru on Ru(10-10); the element that it takes: Cl; the atoms of that element that it already has: 2; the atoms of that element on the cell's terrace: 6)", "what_changes": "its other ligands, which are O atoms", "here": 1}, {"series": "A metal's adatom takes a ligand from the terrace and desorbs (the metal and its face: Ru on Ru(10-10); the element that it takes: Cl; the atoms of that element that it already has: 2; its other ligands, which are O atoms: 1)", "what_changes": "the atoms of that element on the cell's terrace", "here": 6}], "method": {"slab": "The slab was cut from the bulk crystal, with 8 atomic layers. The lowest 4 are held at the bulk's places. For this record DFT relaxed all but the 32 held atoms of the slab's 74 (Ru₆₅OCl₈), in a periodic cell of 10.79 by 10.07 Å at 122° (0.92 nm²) that is 25 Å high.", "dft": "Plane-wave PAW DFT, with a cutoff of 540 eV (around which the plane waves fade out), a 3×3 mesh of k-points centred on Γ, Gaussian smearing of 0.2 eV and a dipole correction. Each gas is one molecule in a box, at the same cutoff. Structures were converged on r²SCAN+rVV10's own forces, to 0.03 eV/Å unless a doubt says otherwise, by our optimiser, in which a learned potential only chooses the next point. Each energy is then a single point with a search for lower electronic states, magnetic ones included. The values in rev-vdW-DF2 and RPBE are such single points on r²SCAN+rVV10's structures, and not those methods' own minima or saddles. RPBE has no dispersion term, so can put a state that dispersion binds, as it does a large adsorbed molecule, far too high.", "search": "Paths were searched with the potential PET-MAD (PET-MAD-S 1.6, learned from r²SCAN without spin), with D3(BJ) added. From 8 choices of reacting atoms it relaxed 382 poses with the bonds half made, tried to climb from 21 of them to saddles, and drove the bonds from 40 other starts, and found 47 paths, repeats included. The choices were of these sorts: with Cl pulled along the terrace; with Cl pulled off the terrace. 6 of the lowest paths were then tried in DFT. The record gives the lowest, preferring those without side reactions. Each saddle has a negative curvature in DFT, and was followed down on both sides. A lower path, or another reaction altogether, may exist. Beside those counts, a second search from 54 new starts, with another learned potential, offered DFT three further paths. The path that is given came from it. A further search with the first potential set a terrace's Cl down all around the group, and pulled it in from 4 places where it came to rest. That gave no path, or none that looked clearly better, for DFT to follow. Lastly, a learned potential tried 6 hops, turns and uptakes, in search of a lower route, with any minima that the terrace's symmetry or an exchange of like atoms relates taken as one. That gave none that DFT confirmed as clearly lower.", "zero_point_terms": "They are harmonic, from the vibrations of 17 atoms at and around the reacting bonds, with all the others held.", "warnings": "The optimiser's points go through the program's interface for dynamics, which can warn of a trajectory's energy whenever the search jumps to an unrelated structure. A real change of electronic state at a given structure shows against its single point, and is then listed as a doubt."}, "known_errors": ["This sort of step hasn't been checked against measurements. In a related check of 14 measured bonds of H, O, Cl and I atoms to metals, r²SCAN+rVV10 overbound by a mean 12% (28% in the four with a halogen), where RPBE erred by 5%.", "In 25 such steps whose site and path were searched again, from other seeds and harder, the barrier moved by a mean 0.09 eV (16%). It fell by 0.1 to 0.2 eV in four, and rose by 0.1 to 0.5 eV in six. ", "Energies are electronic ones, extrapolated to no smearing, with no zero-point, thermal or entropy terms and no spin–orbit coupling. They hold for this slab and coverage, and the slab's size wasn't varied for this case.", "The adatom stands for one that a step edge, an ion or earlier etching has supplied, and the cost of making it isn't included. Real metals often etch through a thicker reacted layer, or as dimers and trimers, which weren't calculated."], "doubts": ["The leaving molecule has an open shell, for which semilocal DFT without spin–orbit coupling is less sure. That bears only on the energies to the gas.", "Some of these results are doubtful; see the notes after them."], "reacting_bonds": {"mechanism_searched": "The adatom binds one more Cl, which may also stay bound to the terrace. The path ends at the adsorbed RuOCl₃, if that has a minimum, and the desorption is then given only as an energy.", "bonds_to_form": ["Ru65–Cl72"], "bonds_free_to_break_or_stay": ["Ru60–Cl72", "Ru53–Cl72", "Ru58–Cl72"]}, "outcome": "One saddle was found on the path. The step's largest rise is from the surface before the step to the products apart. The path's end is barely a minimum, and would hardly last. At the path's end the new ligand is on 1 terrace atom.", "values": [{"quantity": "barrier", "definition": "The energy of the saddle less that of the surface before the step.", "eV": {"r²SCAN+rVV10": 0.73, "rev-vdW-DF2": 0.71, "RPBE": 0.62}, "agreement": "The slab's 2 methods with dispersion span 0.02 eV, or 3% of r²SCAN+rVV10's value.", "zero_point_term_to_add_eV": {"r²SCAN+rVV10": -0.01}}, {"quantity": "reverse barrier", "definition": "The energy of the saddle less that of the path's end.", "eV": {"r²SCAN+rVV10": 0.01, "rev-vdW-DF2": -0.01, "RPBE": -0.02}, "agreement": "The slab's 2 methods with dispersion lie on both sides of zero, and span 0.02 eV.", "zero_point_term_to_add_eV": {"r²SCAN+rVV10": -0.01}}, {"quantity": "largest rise", "definition": "Each method's own largest rise from one state to a later one, between the reactants and the products, among the states that it calculated. In r²SCAN+rVV10 it's from the surface before the step to the products apart.", "eV": {"r²SCAN+rVV10": 6.04, "rev-vdW-DF2": 5.51, "RPBE": 2.72}, "agreement": "The slab's 2 methods with dispersion span 0.53 eV, or 9% of r²SCAN+rVV10's value.", "zero_point_term_to_add_eV": {"r²SCAN+rVV10": -0.07}}, {"quantity": "reaction energy", "definition": "The energy of the products apart less that of the surface before the step. It's negative where the step releases energy. The surface after is the lowest of 3 relaxed forms.", "eV": {"r²SCAN+rVV10": 6.04, "rev-vdW-DF2": 5.51, "RPBE": 2.72}, "agreement": "The slab's 2 methods with dispersion agree on the sign, and span 0.53 eV, or 9% of r²SCAN+rVV10's value. RPBE, without dispersion, has the same sign as r²SCAN+rVV10.", "zero_point_term_to_add_eV": {"r²SCAN+rVV10": -0.07}}, {"quantity": "reaction energy before anything leaves", "definition": "The energy of the path's end less that of the surface before the step. The path's end may not be the adsorbed product's lowest form.", "eV": {"r²SCAN+rVV10": 0.72, "rev-vdW-DF2": 0.72, "RPBE": 0.63}, "agreement": "The slab's 2 methods with dispersion agree on the sign, and span 0.00 eV, or 0% of r²SCAN+rVV10's value. RPBE, without dispersion, has the same sign as r²SCAN+rVV10.", "zero_point_term_to_add_eV": {"r²SCAN+rVV10": -0.01}}, {"quantity": "desorption energy of what leaves", "definition": "The energy of the products apart less that of the path's end. It includes the surface's relaxation afterwards, and no barrier to it was searched for. The path's end may not be the adsorbed product's lowest form.", "eV": {"r²SCAN+rVV10": 5.32, "rev-vdW-DF2": 4.78, "RPBE": 2.09}, "agreement": "The slab's 2 methods with dispersion agree on the sign, and span 0.54 eV, or 10% of r²SCAN+rVV10's value. RPBE, without dispersion, has the same sign as r²SCAN+rVV10.", "zero_point_term_to_add_eV": {"r²SCAN+rVV10": -0.06}}, {"quantity": "reaction energy to the lowest adsorbed product found", "definition": "The energy of the lowest adsorbed product of a separate search, to which no path was calculated, less that of the surface before the step. In it the adatom is on 4 terrace atoms, and has O at 1.98 Å (on 2 terrace atoms), Cl at 2.35 Å (on 1 terrace atom), Cl at 2.37 Å (on 1 terrace atom) and Cl at 2.37 Å (on 1 terrace atom).", "eV": {"r²SCAN+rVV10": 0.17, "rev-vdW-DF2": 0.13, "RPBE": 0.28}, "agreement": "The slab's 2 methods with dispersion agree on the sign, and span 0.04 eV, or 24% of r²SCAN+rVV10's value. RPBE, without dispersion, has the same sign as r²SCAN+rVV10."}, {"quantity": "desorption energy from the lowest adsorbed product found", "definition": "The energy of the products apart less that of this adsorbed product. No barrier to it was searched for.", "eV": {"r²SCAN+rVV10": 5.87, "rev-vdW-DF2": 5.37, "RPBE": 2.44}, "agreement": "The slab's 2 methods with dispersion agree on the sign, and span 0.50 eV, or 9% of r²SCAN+rVV10's value. RPBE, without dispersion, has the same sign as r²SCAN+rVV10."}], "rate_constants": {"about": "log₁₀ of rates in s⁻¹ over one saddle at one site, by harmonic transition-state theory. Each takes its method's energies, and r²SCAN+rVV10's quantum vibrations of the atoms that the zero-point terms cover, with those under 50 cm⁻¹ raised to that. The spread is that of the methods with dispersion. It isn't the whole error, since tunnelling, other paths, anharmonic motion and the other atoms' entropy are left out. None is given where a barrier is too low for the theory, or from a molecule that the method binds by under 3kT. They haven't been checked against measurements, and aren't rates of growth or etching.", "tables": [{"of": "From the surface before the step over the saddle. The products lie above this saddle, so the whole step can be far slower.", "rates": [{"celsius": 25, "log10_per_second": {"r²SCAN+rVV10": 0.5, "rev-vdW-DF2": 0.8, "RPBE": 2.4}, "spread_in_decades": 0.3}, {"celsius": 250, "log10_per_second": {"r²SCAN+rVV10": 5.8, "rev-vdW-DF2": 6.0, "RPBE": 6.9}, "spread_in_decades": 0.2}, {"celsius": 600, "log10_per_second": {"r²SCAN+rVV10": 8.6, "rev-vdW-DF2": 8.7, "RPBE": 9.2}, "spread_in_decades": 0.1}]}]}, "notes": ["In the surface after the step the other adsorbed Cl atoms are in the lowest arrangement that was relaxed for this record, so the energies to the gas include their rearranging.", "In rev-vdW-DF2 the atoms' moments differ much from r²SCAN+rVV10's in the surface before the step, the saddle, the path's end and the surface after the step.", "In RPBE the atoms' moments differ much from r²SCAN+rVV10's in the surface before the step, the saddle, the path's end and the surface after the step."], "states": {"about": "All of these are r²SCAN+rVV10's, unless a key names another method. An atom's number is its place in the cell, and a bonded neighbour is any atom within about 1.3 times the sum of the covalent radii, which at a saddle can be a mere contact. Energies count from the surface before the step, with any arriving gas far away. An imaginary wavenumber is from DFT's curvature along a direction that the optimiser's model gave, so its size is a lower limit. Atoms' moments are Hirshfeld's. Where a molecule has no bound empty level, its LUMO is a state of its box. A d band's centre is taken from 10 eV below the Fermi level to 5 eV above. The dipole is the whole cell's, and is positive where its positive end is on top.", "in_order": [{"state": "the surface before the step", "is": "a minimum", "energy_eV": 0.0, "lengths_Å": {"Ru65–Cl72": 3.97, "Ru60–Cl72": 2.42, "Ru53–Cl72": 2.54, "Ru58–Cl72": 2.43}, "bonded_neighbours_Å": {"Ru53": "Cl72 2.54, 10 Ru at 2.60 to 2.74", "Ru58": "Cl73 2.42, Cl72 2.43, 8 Ru at 2.62 to 2.72", "Ru60": "Cl69 2.42, Cl72 2.42, 8 Ru at 2.61 to 2.70", "Ru65": "O66 1.98, Cl67 2.30, Cl68 2.37, Ru63 2.53, Ru55 2.54, Ru62 2.61, Ru49 2.70", "Cl72": "Ru60 2.42, Ru58 2.43, Ru53 2.54"}, "bader_charges_e": {"Ru53": 0.14, "Ru58": 0.25, "Ru60": 0.27, "Ru65": 0.69, "Cl72": -0.42}, "moments_muB": {"cell": 0.56, "Ru53": 0.02, "Ru58": 0.0, "Ru60": -0.01, "Ru65": 0.03, "Cl72": 0.0}, "work_function_eV": 5.65, "d_band_centres_from_the_fermi_level_eV": {"Ru53": -2.15, "Ru58": -2.01, "Ru60": -2.01, "Ru65": -1.56}, "cell's_moment_by_method_muB": {"r²SCAN+rVV10": 0.6, "rev-vdW-DF2": 0.0, "RPBE": 0.0}, "dipole_e_Å": -0.39}, {"state": "the path's start", "is": "a minimum", "energy_eV": 0.0, "lengths_Å": {"Ru65–Cl72": 3.97, "Ru60–Cl72": 2.42, "Ru53–Cl72": 2.54, "Ru58–Cl72": 2.43}}, {"state": "the saddle", "is": "a saddle", "energy_eV": 0.73, "lengths_Å": {"Ru65–Cl72": 2.84, "Ru60–Cl72": 2.37, "Ru53–Cl72": 3.14, "Ru58–Cl72": 3.51}, "angles_deg": {"Ru60–Cl72–Ru65": 88, "Ru53–Cl72–Ru65": 97, "Ru58–Cl72–Ru65": 133}, "imaginary_wavenumber_per_cm": 55, "bonded_neighbours_Å": {"Ru53": "10 Ru at 2.57 to 2.72", "Ru58": "Cl73 2.41, 8 Ru at 2.57 to 2.70", "Ru60": "Cl72 2.37, Cl69 2.46, 8 Ru at 2.59 to 2.71", "Ru65": "O66 2.01, Cl67 2.30, Cl68 2.39, Ru63 2.55, Ru55 2.61, Ru62 2.67, Ru49 2.76", "Cl72": "Ru60 2.37"}, "bader_charges_e": {"Ru53": 0.09, "Ru58": 0.17, "Ru60": 0.28, "Ru65": 0.8, "Cl72": -0.47}, "moments_muB": {"cell": 0.7, "Ru53": 0.05, "Ru58": -0.31, "Ru60": 0.0, "Ru65": 0.95, "Cl72": 0.06}, "work_function_eV": 5.78, "dipole_e_Å": -0.45}, {"state": "the path's end", "is": "a minimum", "energy_eV": 0.72, "lengths_Å": {"Ru65–Cl72": 2.71, "Ru60–Cl72": 2.38, "Ru53–Cl72": 3.24, "Ru58–Cl72": 3.63}, "bonded_neighbours_Å": {"Ru53": "10 Ru at 2.57 to 2.72", "Ru58": "Cl73 2.41, 8 Ru at 2.57 to 2.70", "Ru60": "Cl72 2.38, Cl69 2.47, 8 Ru at 2.59 to 2.72", "Ru65": "O66 2.02, Cl67 2.30, Cl68 2.39, Cl72 2.71, Ru63 2.55, Ru55 2.62, Ru62 2.68, Ru49 2.77", "Cl72": "Ru60 2.38, Ru65 2.71"}, "bader_charges_e": {"Ru53": 0.08, "Ru58": 0.17, "Ru60": 0.27, "Ru65": 0.81, "Cl72": -0.47}, "moments_muB": {"cell": 1.64, "Ru53": -0.01, "Ru58": 0.39, "Ru60": -0.03, "Ru65": 0.95, "Cl72": 0.07}, "work_function_eV": 5.77, "dipole_e_Å": -0.45}, {"state": "the surface after the step", "is": "a minimum", "bonded_neighbours_Å": {"Ru53": "10 Ru at 2.59 to 2.72", "Ru58": "Cl70 2.40, 8 Ru at 2.60 to 2.77", "Ru60": "Cl69 2.40, 8 Ru at 2.59 to 2.77"}, "bader_charges_e": {"Ru53": 0.02, "Ru58": 0.15, "Ru60": 0.15}, "moments_muB": {"cell": 0.0, "Ru53": -0.11, "Ru58": 0.5, "Ru60": -0.54}, "work_function_eV": 5.16, "cell's_moment_by_method_muB": {"r²SCAN+rVV10": 0.0, "rev-vdW-DF2": 0.0, "RPBE": 0.0}, "dipole_e_Å": -0.14}, {"state": "the leaving gas", "is": "a molecule of RuOCl₃", "lengths_Å": {"Ru65–Cl72": 2.2}, "bonded_neighbours_Å": {"Ru65": "O66 1.65, Cl72 2.20, Cl67 2.20, Cl68 2.22", "Cl72": "Ru65 2.20"}, "bader_charges_e": {"Ru65": 1.6, "Cl72": -0.35}, "moments_muB": {"molecule": 1.0, "Ru65": 0.61, "O66": 0.16}, "homo_lumo_gap_eV": {"r²SCAN+rVV10": 0.9}}]}, "structures": {"about": "Positions in Å of the reacting groups and the atoms that hold them, with the vacuum along +z. The minima and saddles are r²SCAN+rVV10's. The slab is periodic in its plane, so two bonded atoms may be printed a cell apart.", "the path's start": "Ru49 4.01 5.31 13.00; Ru53 -1.33 5.30 12.99; Ru55 1.37 5.33 12.96; Ru58 -2.69 3.19 13.75; Ru60 0.01 3.19 13.76; Ru61 0.00 7.39 13.79; Ru62 2.68 3.23 13.73; Ru63 2.71 7.41 13.77; Ru64 5.37 3.21 13.80; Ru65 2.50 5.35 15.23; O66 1.35 6.96 15.20; Cl67 1.60 4.85 17.28; Cl68 4.26 3.88 15.85; Cl72 -1.34 4.40 15.36", "the saddle": "Ru49 4.01 5.31 13.02; Ru53 -1.34 5.30 12.96; Ru55 1.36 5.31 12.94; Ru58 -2.69 3.23 13.69; Ru60 -0.02 3.23 13.81; Ru61 -0.01 7.37 13.80; Ru62 2.68 3.24 13.75; Ru63 2.71 7.42 13.78; Ru64 5.40 3.21 13.78; Ru65 2.47 5.40 15.31; O66 1.36 7.07 15.19; Cl67 2.85 6.11 17.46; Cl68 4.10 3.72 15.81; Cl72 -0.19 4.53 15.78", "the path's end": "Ru49 4.01 5.31 13.01; Ru53 -1.34 5.30 12.96; Ru55 1.36 5.31 12.94; Ru58 -2.69 3.23 13.70; Ru60 -0.01 3.24 13.82; Ru61 -0.02 7.36 13.80; Ru62 2.68 3.23 13.75; Ru63 2.72 7.42 13.79; Ru64 5.40 3.21 13.78; Ru65 2.46 5.40 15.31; O66 1.36 7.08 15.19; Cl67 2.90 6.16 17.44; Cl68 4.08 3.71 15.82; Cl72 -0.05 4.52 15.83"}, "notes_on_the_results": {"doubts": ["In r²SCAN+rVV10 this slab is slightly lower with weak magnetic moments, which are probably an artefact of the functional."]}, "run_times": ["search for an adatom's site with the learned potential PET-MAD and D3(BJ), 2 runs (74 atoms): 525 to 738 s each on 16 vCPUs (AMD EPYC, Intel Xeon).", "r²SCAN+rVV10 relaxation, with the learned potential PET-MAD choosing the steps, 13 runs (69 to 74 atoms): 202 to 3,902 s each on 16 vCPUs (AMD EPYC, AMD EPYC 9755, Intel Xeon, Intel Xeon 6975P-C, Intel Xeon Platinum 8488C).", "r²SCAN+rVV10 single point, with a search for lower electronic states, 16 runs (69 to 74 atoms): 1,527 to 4,194 s each on 16 vCPUs (AMD EPYC, Intel Xeon, Intel Xeon 6975P-C, Intel Xeon Platinum 8488C).", "r²SCAN+rVV10 relaxations of a molecule in the DFT code, from several shapes and spins (5 atoms): 2,396 s on 8 vCPUs (Intel Xeon).", "starts for a second search with the learned potential PET-MAD and D3(BJ), 2 runs (74 atoms): 192 to 206 s each on 8 vCPUs (Intel Xeon).", "searches for saddles and their ends with a learned potential, and not DFT, 6 runs (74 atoms): 2 to 29 s each on one shared H100.", "single points on a second search's paths with the learned potential PET-MAD and D3(BJ), 2 runs (74 atoms): 72 to 93 s each on 4 vCPUs (Intel Xeon).", "search for the step's paths with the learned potential PET-MAD and D3(BJ), 2 runs (74 atoms): 1,016 to 1,246 s each on 16 vCPUs (Intel Xeon).", "r²SCAN+rVV10 search for saddles and their ends in the DFT code, with the learned potential PET-MAD choosing the steps (74 atoms): 15,709 s on 16 vCPUs (Intel Xeon).", "relaxations with the learned potential PET-MAD and D3(BJ) (69 atoms): 382 s on 8 vCPUs (AMD EPYC).", "r²SCAN+rVV10 relaxation of a molecule in the DFT code, with the learned potential PET-MAD choosing the steps, 2 runs (5 atoms): 177 to 249 s each on 8 vCPUs (AMD EPYC, AMD EPYC 9755).", "r²SCAN+rVV10 single point of a molecule in the DFT code, with a search for lower electronic states, 2 runs (5 atoms): 122 to 127 s each on 8 vCPUs (AMD EPYC, AMD EPYC 9755).", "rev-vdW-DF2 single point of a molecule in the DFT code, with a search for lower electronic states (5 atoms): 92 s on 8 vCPUs (AMD EPYC 9755).", "RPBE single point of a molecule in the DFT code, with a search for lower electronic states (5 atoms): 48 s on 8 vCPUs (AMD EPYC 9755).", "rev-vdW-DF2 single point, with a search for lower electronic states, 2 runs (74 atoms): 633 to 707 s each on 16 vCPUs (AMD EPYC 9755, Intel Xeon Platinum 8488C).", "RPBE single point, with a search for lower electronic states, 2 runs (74 atoms): 432 to 541 s each on 16 vCPUs (Intel Xeon 6975P-C).", "rev-vdW-DF2 single points on 3 structures in the DFT code, with a search for lower electronic states (74 atoms): 2,786 s on 16 vCPUs (Intel Xeon 6975P-C).", "RPBE single points on 3 structures in the DFT code, with a search for lower electronic states (74 atoms): 2,468 s on 16 vCPUs (Intel Xeon 6975P-C).", "r²SCAN+rVV10 force constants by finite differences in the DFT code, 4 runs (69 to 74 atoms): 8,743 to 12,774 s each on 16 vCPUs (Intel Xeon 6975P-C, Intel Xeon Platinum 8488C).", "r²SCAN+rVV10 force constants by finite differences in the DFT code (5 atoms): 438 s on 8 vCPUs (AMD EPYC 9755).", "search for paths from an adatom's other sides with the learned potential PET-MAD and D3(BJ) (74 atoms): 871 s on 16 vCPUs (AMD EPYC).", "relaxations with a learned potential, and not DFT (74 atoms): 1 s on one shared H100.", "r²SCAN+rVV10 rough relaxation of a proposed saddle across its mode in the DFT code, with the learned potential PET-MAD choosing the steps, 2 runs (74 atoms): 1,346 to 2,508 s each on 16 vCPUs (AMD EPYC 9755)."]}